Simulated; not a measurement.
{"material": "Pm-3n Nb₃Au(100) on Pm-3m FeNi₃(100)", "family": "joints between two conductors", "design": {"substrate": "FeNi3", "film": "Nb3Au", "fit": 1}, "method": "One abrupt interface between two stoichiometric slabs in vacuum, at 0 K, with the film strained to the substrate. Each crystal was relaxed beforehand in r²SCAN+rVV10 in VASP. The learned potential PET-MAD ranked its faces and endings, and with D3 chose the arrangement, and but for a ferromagnet set the film's thinning and inner displacements and each slab's far face, which DFT holds as they are. r²SCAN+rVV10 in our DFT code (PAW, 480 eV, dipole correction) relaxed up to 6 Å on each side of the interface, and the same atoms of each slab alone, for up to three pairs of endings. The values are those of the pair with the highest work of separation less what its two cuts cost in the potential.", "check_against_measurements": {"summary": "The works were compared with published values for 30 pairs. The 6 pairs of solid elements, whose values rest on estimated surface energies, were 0.27 J/m² off (root mean square), but the 24 of a metal on a carbide, nitride or boride, mostly measured as liquid drops and then raised by 28% (the median by which the solid metals' calculated surface energies exceed their liquids' measured surface tensions), were 1.3 J/m² too high on average, and their differences hardly beat predicting none (1.15 against 1.26 J/m²). The work functions of 41 faces, nearly all of elements, were 0.31 eV off, and 0.11 eV too low on average. Works between other compounds, and the distance, are unchecked. About a fifth of the library was added after this comparison: most of its magnets, ordered alloys and semimetals, every crystal of over 24 atoms, and those with Pr, Nd or a noble gas.", "properties": {"work of separation": {"bar": "missed, with an error in a change of 1.18 J/m², against a bar of 0.45 and 1.44 for predicting no change", "least_change_taken_as_resolved": "1.45 J/m²"}, "contact potential": {"bar": "missed, with an error in a change of 0.41 eV, against a bar of 0.30 and 0.82 for predicting no change", "least_change_taken_as_resolved": "0.45 eV"}}}, "known_limit": "Where a line on other endings gives only their values, their warnings weren't printed. Such an ending may have a field, charge in its bands, next to no gap or rearranged atoms, as about half of those in a test of junctions did.", "warnings": ["Nothing tests whether the two crystals would react, or whether this interface could be grown. Other faces, endings or oxygen contents can give very different values."], "substrate": {"formula": "FeNi3", "space_group": "Pm-3m", "lattice_lengths_A": [3.505, 3.505, 3.505], "face": "(100)", "cells_in_the_ending": 1, "outer_planes_before_relaxing": "Ni₂, FeNi at 1.8 Å", "bare_work_function_eV": 4.79}, "film": {"formula": "Nb3Au", "space_group": "Pm-3n", "lattice_lengths_A": [5.203, 5.203, 5.203], "face": "(100)", "cells_in_the_ending": 1, "outer_planes_before_relaxing": "Nb₂Au, Nb at 1.3 Å, Nb₂Au at 2.6 Å", "bare_work_function_eV": 4.69}, "fit": "1 cell of Nb₃Au(100) on 2 of FeNi₃(100), with [001] along [011], in 24.6 Å² and 52 atoms; the film is strained by −4.8% and −4.8% in the plane and +3.4% along its normal", "values": {"work_of_separation_J_per_m2": 4.71, "shortest_distance_across_A": 2.48, "contact_potential_eV": -0.1}, "standard_errors": {}, "definitions": {"work_of_separation_J_per_m2": "The energy to part the interface into two relaxed slabs, with the film still strained.", "shortest_distance_across_A": "The shortest distance between an atom of the substrate and one of the film.", "contact_potential_eV": "The film's work function less the substrate's, on the bare faces that join."}, "search": ["the learned potential PET-MAD, with D3's dispersion, relaxed 32 placings of 4 pairs of endings, and has a work of separation of 4.89 J/m² for this one", "FeNi₃ ends, before relaxing and in one cell of its face, in Ni₂, FeNi at 1.8 Å", "Nb₃Au ends, before relaxing and in one cell of its face, in Nb₂Au, Nb at 1.3 Å, Nb₂Au at 2.6 Å", "the potential has no spin, and was given Cr in place of Fe", "in the search, ferromagnetic FeNi₃ kept its bulk's structure throughout"], "other_endings": ["in the same DFT with FeNi₃ ending in FeNi, Ni₂ at 1.8 Å, which ranks 0.28 J/m² behind: contact potential −0.16 eV and work of separation 4.43 J/m²", "in the same DFT with FeNi₃ ending in FeNi, Ni₂ at 1.8 Å and Nb₃Au ending in Nb, Nb₂Au at 1.3 Å, Nb at 2.6 Å, which ranks 0.99 J/m² behind: contact potential −1.21 eV and work of separation 3.75 J/m²"], "bonding": "shortest distance across 2.48 Å (Au–Ni, the film's atom first); contacts within 1.17 times their covalent radii and 0.7 Å of both atoms' shortest: Au–Ni 8.1 per nm² at 2.48 Å, Nb–Ni 40.7 per nm² at 2.64–3.33 Å", "structure": {"cell_A": [[3.505, 3.505, 0.0], [-3.505, 3.505, 0.0], [0.0, 0.0, 40.32]], "symbols": "Fe Ni Ni Ni Fe Ni Ni Ni Fe Ni Ni Ni Fe Ni Ni Ni Fe Ni Ni Ni Fe Ni Ni Ni Fe Ni Ni Ni Fe Ni Ni Ni Nb Nb Nb Au Nb Nb Nb Au Nb Nb Nb Au Nb Nb Nb Au Nb Nb Nb Au", "substrate_atoms": 32, "positions_from_the_learned_potential_A": [[0.0, 0.0, 7.04], [1.75, 1.75, 7.04], [0.0, 1.75, 8.79], [-1.75, 3.5, 8.79], [0.0, 0.0, 10.54], [1.75, 1.75, 10.54], [0.0, 1.75, 12.3], [-1.75, 3.5, 12.3], [0.0, 0.0, 14.05], [1.75, 1.75, 14.05], [0.0, 1.75, 15.8], [-1.75, 3.5, 15.8], [0.0, 0.0, 17.55], [1.75, 1.75, 17.55], [0.0, 1.75, 19.31], [-1.75, 3.5, 19.31], [0.0, 3.5, 7.04], [-1.75, 1.75, 7.04], [-0.0, 5.26, 8.79], [1.75, 3.5, 8.79], [0.0, 3.5, 10.54], [-1.75, 1.75, 10.54], [-0.0, 5.26, 12.3], [1.75, 3.5, 12.3], [0.0, 3.5, 14.05], [-1.75, 1.75, 14.05], [-0.0, 5.26, 15.8], [1.75, 3.5, 15.8], [0.0, 3.5, 17.55], [-1.75, 1.75, 17.55], [-0.0, 5.26, 19.31], [1.75, 3.5, 19.31], [0.79, 0.8, 33.28], [1.7, 5.22, 31.97], [-0.11, 3.41, 31.97], [2.54, 2.56, 32.23], [0.79, 0.8, 30.75], [-0.1, 5.21, 29.39], [1.69, 3.41, 29.39], [-0.96, 2.56, 29.32], [0.79, 0.81, 28.01], [1.69, 5.2, 26.67], [-0.09, 3.42, 26.67], [2.55, 2.56, 26.67], [0.8, 0.81, 25.28], [-0.08, 5.19, 24.06], [1.69, 3.42, 24.05], [-0.96, 2.55, 23.97], [0.79, 0.79, 22.52], [1.72, 5.23, 21.28], [-0.06, 3.44, 21.38], [-0.96, 6.05, 21.48]], "relaxed_positions_A": [[0.0, 0.0, 7.04], [1.75, 1.75, 7.04], [0.0, 1.75, 8.79], [-1.75, 3.5, 8.79], [0.0, 0.0, 10.54], [1.75, 1.75, 10.54], [0.0, 1.75, 12.3], [-1.75, 3.5, 12.3], [0.0, 0.0, 14.05], [1.75, 1.75, 14.05], [-0.0, 1.76, 15.79], [-1.75, 3.5, 15.79], [0.02, 0.02, 17.55], [1.74, 1.74, 17.52], [0.03, 1.73, 19.38], [-1.77, 3.54, 19.38], [0.0, 3.5, 7.04], [-1.75, 1.75, 7.04], [0.0, 5.26, 8.79], [1.75, 3.5, 8.79], [0.0, 3.5, 10.54], [-1.75, 1.75, 10.54], [0.0, 5.26, 12.3], [1.75, 3.5, 12.3], [0.0, 3.5, 14.05], [-1.75, 1.75, 14.05], [0.0, 5.25, 15.81], [1.75, 3.51, 15.81], [-0.02, 3.48, 17.6], [-1.74, 1.77, 17.55], [0.02, 5.25, 19.21], [1.75, 3.52, 19.21], [0.79, 0.8, 33.27], [1.7, 5.22, 31.96], [-0.12, 3.4, 31.96], [2.54, 2.55, 32.23], [0.79, 0.8, 30.74], [-0.1, 5.2, 29.38], [1.69, 3.41, 29.39], [-0.96, 2.56, 29.31], [0.79, 0.81, 28.01], [1.68, 5.2, 26.66], [-0.09, 3.42, 26.66], [2.54, 2.56, 26.66], [0.8, 0.8, 25.3], [-0.09, 5.19, 24.0], [1.68, 3.42, 23.99], [-0.96, 2.55, 23.97], [0.79, 0.79, 22.48], [1.71, 5.22, 21.31], [-0.07, 3.44, 21.4], [-0.96, 6.04, 21.35]], "largest_force_eV_per_A": 0.054}, "run_times": ["structure search with the learned potential PET-MAD and D3 (52 atoms): 83 s on 16 vCPUs (Intel Xeon).", "r²SCAN+rVV10 relaxation of a slab in our DFT code, 7 runs (20 to 52 atoms): 30 to 914 s each on 16 vCPUs (AMD EPYC).", "r²SCAN+rVV10 single point of a slab in our DFT code, 6 runs (20 to 52 atoms): 19 to 902 s each on 16 vCPUs (AMD EPYC, Intel Xeon).", "r²SCAN+rVV10 single point of a slab in our DFT code (52 atoms): 2,888 s on 16 vCPUs (AMD EPYC)."]}